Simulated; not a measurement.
{"formula": "Mo3Al", "space_group": "Pm-3n", "property": "relaxed structure and ground state", "method": {"name": "vdW-DF2", "program": "VASP 6.6.1", "in_general": "The crystal is relaxed with density functional theory in VASP, a plane-wave PAW code, using vdW-DF2, a nonlocal van der Waals functional, with spin. DFT starts from a learned potential's guess (PET-MAD or PET-OMat) where that lies near the starting structure, and from the starting structure too where the guess goes far. A few collinear magnetic orders are tried wherever a moment survives, and the relaxation keeps the starting symmetry unless such an order lowers it. All this is at 0 K, for perfectly ordered crystals, without zero-point energy, spin–orbit coupling or a Hubbard U. VASP gives the energies, forces and stresses, and our own optimiser moves the atoms and the cell, with the stress corrected for the finite cutoff."}, "structure": {"cell": {"a": 5.058}, "sites": [["Mo", "6c", 0.25, 0, 0.5], ["Al", "2a", 0, 0, 0]], "relaxed_in": "vdW-DF2", "starting_structure": "a calculated one from the Materials Project", "before_relaxation": {"space_group": "Pm-3n", "cell": {"a": 4.951}, "sites": [["Mo", "6c", 0.25, 0, 0.5], ["Al", "2a", 0, 0, 0]]}}, "values": {"volume_Å3_per_atom": 16.18, "density_g_per_cm3": 8.08, "formation_energy_eV_per_atom": -0.224, "band_gap_eV": 0.0, "magnetic_order": "none"}, "notes_on_the_results": {"notes": ["Relaxed Mo₃Al: space group Pm-3n, 8 atoms in the primitive cell, 16.18 Å³ per atom, 8.08 g/cm³", "Neighbours: Mo has 10 Mo (2 at 2.53 and 8 at 3.10 Å) and 4 Al at 2.83 Å. Al has 12 Mo at 2.83 Å [icosahedron].", "Formation energy: −0.224 eV per atom, from bcc Mo (space group Im-3m) and fcc Al (space group Fm-3m).", "Magnetism: no moments. No lower state came from starting with parallel spins.", "Band gap (vdW-DF2): none, so it is a metal. The density of states at the Fermi level, averaged over about 0.1 eV, is 0.51 per eV per atom."]}, "run_times": {"this_calculation": ["VASP, vdW-DF2 single point, 4 runs (8 atoms): from 20 s (256 k-points, light settings) to 48 s (256 k-points, spin-polarised, light settings) on 16 vCPUs, summing to 2.3 min.", "The learned potential PET-OMat, finite-difference Hessian to precondition DFT's relaxation (8 atoms): 9 s on 4 vCPUs (Intel Xeon).", "VASP, vdW-DF2 relaxation (8 atoms, 128 k-points, 3 steps): 78 s on 16 vCPUs (Intel Xeon).", "VASP, vdW-DF2 single point with band energies (8 atoms, 500 k-points, bands at 44 k-points): 68 s on 16 vCPUs (Intel Xeon).", "Together these used 77 vCPU-minutes."]}}